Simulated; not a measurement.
{"formula": "La2CF2", "space_group": "P-3m1", "property": "Bader charges", "method": {"name": "r²SCAN, with Bader's analysis of the density", "program": "our DFT code", "known_error": "In our tests on over 100 crystals, our DFT code's and VASP's mean charges of an element differed by 0.01 e in the median, and by about 0.3 e at most, in perchlorates, where our DFT code's match a calculation with all the electrons."}, "notes": ["A Bader charge is not an oxidation state: in a salt it's usually smaller, and in an alloy it also counts how the atoms share the space.", "Our own script averages the atoms' charges, and gives any maximum of the density on a bond between two like atoms of a non-metal or metalloid to those atoms."], "values": {"mean_charges_e": {"La": 1.89, "C": -2.09, "F": -0.84}, "mean_basin_volumes_Å3": {"La": 20.6, "C": 21.7, "F": 14.2}}, "structure": {"cell": {"a": 3.948, "c": 6.756}, "sites": [["La", "2d", "1/3", "2/3", 0.219], ["C", "1a", 0, 0, 0], ["F", "2d", "1/3", "2/3", 0.6133]], "relaxed_in": "r²SCAN", "starting_structure": "a calculated one from the Open Quantum Materials Database"}, "ground_state": {"method": "r²SCAN", "program": "our DFT code", "energy_above_hull_meV_per_atom": 4, "magnetic_order": "none"}, "notes_on_the_results": {"notes": ["The remaining notes are on the crystal's structure and ground state.", "At its size, the gap in r²SCAN is typically 20 to 40% too narrow, by our tests, and can be under half the real one."]}, "run_times": {"this_property": ["Our DFT code, r²SCAN single point with Bader charges (5 atoms, 450 k-points): 8 s on 4 vCPUs (AMD EPYC)."]}}